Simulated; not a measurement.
{"formula": "Pd9Cu2Bi", "space_group": "P4/mmm", "property": "plasma frequency and Fermi velocity", "method": {"name": "r²SCAN", "program": "The DFT code and BoltzTraP2 26.3.1", "known_error": "In our tests on 28 metals, its plasma frequencies missed the measured ones by 13% in the median and were mostly too high, most of all in the magnets Fe and FeSn, at 1.7 and 2.6 times the measured."}, "notes": ["BoltzTraP2 interpolated the bands from 4777 irreducible k-points. The sums over the Fermi surface are at 300 K, without spin–orbit coupling. The plasma frequency is Drude's, unscreened. All electrons are taken to have one mean free path λ, which isn't calculated. Correlations that make electrons heavier are left out."], "values": {"plasma_frequency_eV": 3.09, "rms_fermi_velocity_1e5_m_per_s": 2.58, "resistivity_times_mean_free_path_1e-16_ohm_m2": 16.8, "lowest_plasma_frequency_eV": 2.79, "highest_plasma_frequency_eV": 3.23, "resistivity_times_mean_free_path_along_best_axis_1e-16_ohm_m2": 15.7, "resistivity_times_mean_free_path_along_worst_axis_1e-16_ohm_m2": 19.6}, "structure": {"cell": {"a": 4.001, "c": 11.368}, "sites": [["Pd", "1a", 0, 0, 0], ["Pd", "2e", 0, 0.5, 0.5], ["Pd", "2g", 0, 0, 0.3419], ["Pd", "4i", 0, 0.5, 0.1826], ["Cu", "2h", 0.5, 0.5, 0.3439], ["Bi", "1c", 0.5, 0.5, 0]], "relaxed_in": "r²SCAN", "starting_structure": "a calculated one from the Alexandria database"}, "ground_state": {"method": "r²SCAN", "program": "dft", "energy_above_hull_meV_per_atom": 33, "magnetic_order": "none"}, "notes_on_the_results": {"notes": ["The plasma frequency is 3.23 eV in the ab plane and 2.79 along c, with a root mean square of 3.09. On their own k-mesh, these sums have 0.83 states per eV and atom at the Fermi level.", "The resistivity times λ is 15.7 × 10⁻¹⁶ Ω m² in the ab plane and 19.6 along c, with a harmonic mean of 16.8."]}, "run_times": {"this_property": ["r²SCAN single point with band energies (12 atoms, 256 k-points, bands at 50 k-points): 21 s on 4 vCPUs (AMD EPYC).", "r²SCAN single point with band energies, 18 runs (12 atoms, 256 k-points): from 12 s (bands at 115 k-points) to 33 s (bands at 320 k-points) on 16 vCPUs (AMD EPYC), summing to 6.8 min.", "BoltzTraP2, band interpolation and Boltzmann transport, 5 runs (12 atoms): from 7 s (10 bands, 50 irreducible k-points) to 31 s (9 bands, 1,800 irreducible k-points) on 4 vCPUs (AMD EPYC), summing to 63 s.", "BoltzTraP2, band interpolation and Boltzmann transport (12 atoms, 10 bands, 4,777 irreducible k-points): 93 s on 32 vCPUs (AMD EPYC).", "Together these used 2.7 vCPU-hours."]}}